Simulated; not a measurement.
{"property": "binding energies and charge levels of a defect pair", "host": "anatase TiO₂", "formula": "TiO2", "space_group": "I4_1/amd", "defect": "Al on a site of Ti next to F on a site of O", "symbol": "Al_Ti–F_O", "method": "The defects' values and the gaps are calculated by DFT, and not measured. The main ones are the hybrid HSE06's, with r²SCAN's beside them where those were obtained. The program is the DFT code, a plane-wave PAW code, at 420 eV, with one mean-value k-point in each supercell. In every functional the cell is held at r²SCAN's lattice, and the host's sites and the distances between them are r²SCAN's. At each charge r²SCAN relaxed many starts in the small cell (sites, bonds made or broken, spins and random moves), and the best of those in the main cell. HSE06 then relaxed the best few at the charges that might be stable, with further starts where a carrier might settle on one atom. Charged cells have Kumagai and Oba's correction (Phys. Rev. B 89, 195205), by our own code, with the static permittivity. Band edges are the perfect crystal's in the same functional, a hybrid's from a coarse mesh plus r²SCAN's change to a fine one, and they aren't shifted to the measured gap. As a check of the size, r²SCAN's lowest structures were relaxed again in the large cell. There is no spin–orbit coupling, dispersion term or vibrational energy. Each run's spin is collinear and fixed. Open shells with no net spin were tried only on dangling bonds in a covalent crystal, or where some moments had turned over by themselves. Holes on separate anions were mostly tried only with parallel spins, so their net spin is undecided.", "known_error": "Against 60 measured levels of pairs, most of them in Si and none a deep one in an oxide, this method's HSE06 missed by 0.09 eV on average and by at most 0.42, so close levels or spins may be in the wrong order, and 14 of the 60 came out metastable or at or beyond a band's edge. Against 18 measured binding energies HSE06 missed by 0.21 eV on average and by at most 0.74, nearly always binding too strongly. Other functionals' values weren't checked against measurements. Levels in wide-gap oxides and nitrides are probably less sure, since they move with the share of exact exchange. The large cell moved about 95% of r²SCAN's levels and bindings by 0.09 eV or less, though it tends to move a layered host's further. Searching 61 defects again, with three times the random moves, found a lower state in HSE06 for 5 of them, by 0.2 to 0.5 eV, and at 7 of 183 stable charges.", "definitions": "The two parts are nearest neighbours of their kinds of site, and an interstitial lies beside its partner or on an atom beside it. A binding energy is the separate parts' energy less the pair's, so it's positive where they attract. At a fixed charge the parts share it in the cheapest way that their counted states allow, which may leave a hole (h⁺) or an electron (e⁻) to the crystal. At a given Fermi level each has its own stable charge, and electrons come and go at that level. A neutral defect is the lowest of its neutral state and its charged ones with their carriers given to the crystal, at the band's edge or self-trapped. Each charge has the lowest sites, shape and spin that were found for it, so a level may join states on unlike sites. Levels are thermodynamic. Stable charges, structures and unlabelled values are HSE06's. A level at or just beyond an edge is of a localised state, and may lie inside the real gap, above all where HSE06's is too narrow. Another functional's values are for the same charges, from its own valence band, and may lie outside its own gap. They're left out where no such state was obtained in it, or its lowest isn't counted. A state isn't counted if a carrier has over 30% of its weight spread on the far half of the atoms, so shallow, hydrogen-like levels are missing, and such a donor or acceptor shows as charged across the gap. Nor is one in which the host breaks down at an extreme charge, by joining its anions with more holes than the parts bring or by further atoms leaving their sites, though most that have a milder charge's shape do count, as do most pairs with v_O at +2. Such states weren't searched in full. A state's energy is its cell's less the perfect cell's, with its electrons exchanged at the valence band's top and no reservoir for its atoms. Its nearest atoms are in Å from its middle. An atom's moment is the spin in its share of the cell, which can be a neighbour's dangling bond's. A small v is a vacancy.", "notes_with_values_in_HSE06_unless_they_name_another_method": ["Some of these results are doubtful; see the notes after them."], "band_gap_eV": {"HSE06": 3.65, "r2SCAN": 2.53}, "binding_energies": {"at_fixed_charge": [{"reaction": "Al_Ti(0) + F_O(+1) → Al_Ti–F_O(+1)", "binding_eV": {"HSE06": 0.13, "r2SCAN": 0.11, "r2SCAN_in_the_large_cell": 0.11}}, {"reaction": "Al_Ti(-1) + F_O(+1) → Al_Ti–F_O(0)", "binding_eV": {"HSE06": 0.24, "r2SCAN": 0.23, "r2SCAN_in_the_large_cell": 0.24}}], "by_fermi_level_in_HSE06": [{"fermi_level": "the host's own trapped hole's", "reaction": "Al_Ti(+1) + F_O(+1) + e⁻ → Al_Ti–F_O(+1)", "doubt": "Undecided, since in HSE06 it would move by -0.8 eV with the rearranged states that aren't counted.", "binding_eV": {"HSE06": 0.03}}, {"fermi_level": "mid-gap", "reaction": "Al_Ti(-1) + F_O(+1) → Al_Ti–F_O(0)", "binding_eV": {"HSE06": 0.24}}, {"fermi_level": "the conduction band's bottom", "reaction": "Al_Ti(-1) + F_O(+1) → Al_Ti–F_O(0)", "binding_eV": {"HSE06": 0.24}}], "between_neutral_defects_in_HSE06": {"binding_eV": {"HSE06": 3.14}, "with_their_carriers_in_the_crystal": ["F_O(+1)"]}, "further_apart_in_r2SCAN": {"charge": 0, "about": "Some pairings beyond nearest neighbours, on the nearest pair's kinds of site, each relaxed once at its spin, with no search. A negative energy means that it's bound more strongly.", "pairings": [{"sites_apart_Å": 3.87, "energy_above_the_nearest_pair_eV": {"r2SCAN": 0.18}}, {"sites_apart_Å": 4.24, "energy_above_the_nearest_pair_eV": {"r2SCAN": 0.19}}, {"sites_apart_Å": 4.27, "energy_above_the_nearest_pair_eV": {"r2SCAN": 0.19}}, {"sites_apart_Å": 4.27, "energy_above_the_nearest_pair_eV": {"r2SCAN": 0.2}}]}}, "stable_charges_in_HSE06": [1, 0], "charge_transition_levels": [{"transition": "(+1/0)", "above_valence_band_eV": {"HSE06": 0.64, "r2SCAN": -0.02, "r2SCAN_in_the_large_cell": -0.02}, "below_conduction_band_in_HSE06_eV": 3.01}], "parts_alone": {"Al_Ti": {"stable_charges_in_HSE06": [1, 0, -1], "charge_transition_levels": [{"transition": "(+1/0)", "above_valence_band_eV": {"HSE06": 0.61, "r2SCAN": -0.02, "r2SCAN_in_the_large_cell": -0.02}, "below_conduction_band_in_HSE06_eV": 3.04}, {"transition": "(0/-1)", "above_valence_band_eV": {"HSE06": 0.74, "r2SCAN": 0.1, "r2SCAN_in_the_large_cell": 0.11}, "below_conduction_band_in_HSE06_eV": 2.9}]}, "F_O": {"stable_charges_in_HSE06": [1], "charge_transition_levels": []}}, "states": [{"method": "HSE06", "charge": 1, "stable_for_fermi_levels_eV": [0.0, 0.64], "net_spin_μB": 1, "structure": "One F lies on a 3-fold site of O, with 1 Al at 1.90 Å, 2 Ti at 2.12 to 2.29 Å and 4 O at 2.43 to 2.71 Å. One Al lies on a 6-fold site of Ti, with 5 O at 1.84 to 1.95 Å and 1 F at 1.90 Å. Those two atoms are 1.90 Å apart. Its largest moments, in μB, are 0.89 on O.", "energy_eV": {"HSE06": 1719.857}, "of_which_Kumagai_Oba_correction_eV": -0.05, "nearest_atoms": ["F 0.06 0.94 -0.11", "Al -0.06 -0.94 0.11", "O -1.86 -0.87 0.51", "O 0.07 -2.74 -0.28", "O -0.04 -0.81 -1.79", "O 0.07 -0.89 2.00", "O 1.87 -0.89 0.31", "Ti 0.02 3.05 0.14", "Ti 0.01 0.97 -2.40", "O 0.03 2.83 -1.77"], "next_state_found": {"method": "HSE06", "higher_by_eV": {"HSE06": 0.05}, "net_spin_μB": 1, "structure": "One F lies on a 3-fold site of O, with 1 Al at 1.99 Å, 2 Ti at 2.08 to 2.09 Å and 2 O at 2.40 to 2.41 Å. One Al lies on a 6-fold site of Ti, with 5 O at 1.83 to 1.92 Å and 1 F at 1.99 Å. Those two atoms are 1.99 Å apart. Its largest moments, in μB, are 0.88 on O."}}, {"method": "HSE06", "charge": 0, "stable_for_fermi_levels_eV": [0.64, 3.65], "net_spin_μB": 0, "structure": "One F lies on a 3-fold site of O, with 1 Al at 1.92 Å, 2 Ti at 2.10 to 2.27 Å and 4 O at 2.42 to 2.68 Å. One Al lies on a 6-fold site of Ti, with 5 O at 1.86 to 1.91 Å and 1 F at 1.92 Å. Those two atoms are 1.92 Å apart.", "energy_eV": {"HSE06": 1720.496}, "of_which_Kumagai_Oba_correction_eV": 0, "nearest_atoms": ["F 0.00 0.95 -0.13", "Al 0.00 -0.95 0.13", "O 0.00 -2.77 -0.30", "O 0.00 -0.91 2.02", "O 1.87 -0.88 0.48", "O -1.87 -0.88 0.48", "O 0.00 -0.82 -1.78", "Ti 0.00 3.03 0.13", "Ti 0.00 0.96 -2.40", "O 0.00 2.83 -1.79"], "next_state_found": {"method": "HSE06", "higher_by_eV": {"HSE06": 0.11}, "net_spin_μB": 0, "structure": "One F lies on a 3-fold site of O, with 1 Al at 2.01 Å, 2 Ti at 2.09 Å and 2 O at 2.40 Å. One Al lies on a 6-fold site of Ti, with 5 O at 1.88 to 1.93 Å and 1 F at 2.01 Å. Those two atoms are 2.01 Å apart."}}, {"method": "HSE06", "charge": -1, "stable_for_fermi_levels_eV": null, "net_spin_μB": 1, "structure": "One F lies on a 3-fold site of O, with 1 Al at 1.96 Å, 2 Ti at 2.12 to 2.20 Å and 4 O at 2.45 to 2.69 Å. One Al lies on a 6-fold site of Ti, with 5 O at 1.86 to 1.90 Å and 1 F at 1.96 Å. Those two atoms are 1.96 Å apart. Its largest moments, in μB, are 0.79 on Ti.", "energy_eV": {"HSE06": 1724.448}, "of_which_Kumagai_Oba_correction_eV": 0.089}], "search": {"charges_tried": [-2, -1, 0, 1, 2], "r2SCAN_relaxations_in_the_small_cell": 190, "r2SCAN_relaxations_in_the_main_cell": 15, "HSE06_relaxations": 16}, "host_crystal": {"lattice": "relaxed in r²SCAN", "primitive_cell_Å": ["-3.7778 0.0000 0.0000", "0.0000 -3.7778 0.0000", "1.8889 1.8889 4.7916"], "atoms_Å": ["Ti 0.0000 -0.9445 1.1979", "Ti -1.8889 -0.9445 3.5937", "O 0.0000 -2.8334 0.7885", "O -1.8889 0.9445 4.0031", "O 0.0000 -0.9445 3.1843", "O -1.8889 -0.9445 1.6073"], "static_permittivity_in_r2SCAN_xx_yy_zz": [57.0, 57.0, 27.0], "supercells": {"small": {"atoms": 72, "nearest_image_Å": 9.6}, "main": {"atoms": 162, "nearest_image_Å": 12.8, "matrix": [[2, -1, 2], [1, -2, -2], [4, 1, 1]], "k_point": [0.23, -0.23, -0.208]}, "large": {"atoms": 324, "nearest_image_Å": 16.5}}}, "notes_on_the_results": {"notes_with_values_in_HSE06_unless_they_name_another_method": ["Al_Ti–F_O(+2) has a state in which atoms of the host have joined or left their sites to take the further holes, which isn't counted. It would lie under the less positive charges for a Fermi level below 1.04 eV.", "Al_Ti(+1) has a state in which atoms of the host have joined or left their sites to take the further holes, which isn't counted. It would lie under the less positive charges for a Fermi level below 1.10 eV. The state that is given lies 0.86 eV above it.", "Al_Ti(+2) has a state in which atoms of the host have joined or left their sites to take the further holes, which isn't counted. It would lie under the less positive charges for a Fermi level below 1.19 eV.", "In HSE06 the host traps a hole by itself, 0.51 eV from the band's edge, so a further one that a defect holds no more than 0.05 eV deeper isn't counted."]}, "run_times": ["search of many r²SCAN relaxations, four at a time, in the small cell, 8 runs (72 atoms): 325 to 1,038 s each on 16 vCPUs (AMD EPYC).", "r²SCAN relaxation, in the main cell, 21 runs: 55 to 512 s each on 8 vCPUs (AMD EPYC, Intel Xeon).", "HSE06 band edges, in the primitive cell (6 atoms): 9 s on 32 vCPUs (AMD EPYC).", "r²SCAN band edges, in the primitive cell, 2 runs (6 atoms): 6 to 23 s each on 32 vCPUs (AMD EPYC).", "HSE06 relaxation, in the main cell, 17 runs: 6 to 39 s each on one H100.", "r²SCAN relaxation, in the large cell, 4 runs: 5 to 16 s each on one H100."]}